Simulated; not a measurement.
{"formula": "YTiTaO6", "space_group": "P2_1/c", "property": "band gap under pressure", "method": {"name": "r²SCAN, from cells of slightly less and more volume with the shape and atoms relaxed, at 0 K", "program": "dft", "known_error": "In our tests of r²SCAN on nine mostly stiff crystals without moments, the gap's dE/d ln V was on average 1.0 eV from the measured one and its dE/dP 7 meV per GPa, though a soft crystal's error per GPa can be many times that."}, "notes": ["The slopes leave out spin–orbit coupling, which can change them.", "The remaining notes are on the crystal's structure and ground state.", "In a wide-gap oxide of Ti, V, Nb, Ta, Mo or W, the gap in r²SCAN is typically 0 to 15% below the measured edge of absorption, by our tests."], "caution": "Some of these results are doubtful; see the notes after them.", "structure": {"cell": {"a": 5.186, "b": 14.627, "c": 5.573, "beta": 90.4}, "sites": [["Y", "4e", 0.2463, 0.0002, 0.2328], ["Ti", "4e", 0.1831, 0.6646, 0.187], ["Ta", "4e", 0.3217, 0.1691, 0.6776], ["O", "4e", 0.034, 0.0926, 0.5598], ["O", "4e", 0.0838, 0.5871, 0.41], ["O", "4e", 0.1483, 0.2396, 0.3662], ["O", "4e", 0.3566, 0.7419, 0.861], ["O", "4e", 0.4159, 0.0852, 0.9089], ["O", "4e", 0.4656, 0.5932, 0.0661]], "relaxed_in": "r²SCAN", "starting_structure": "a guess, made by putting other elements into another crystal's structure, and relaxing or resizing it with learned potentials"}, "values": {"gap_slope_with_pressure_meV_per_GPa": -0.3, "gap_slope_with_log_volume_eV": 0.06, "least_direct_gap_slope_with_log_volume_eV": 0.06, "hydrostatic_bulk_modulus_GPa": 165}, "ground_state": {"method": "r²SCAN", "program": "dft", "energy_above_hull_meV_per_atom": 0, "band_gap_eV": 3.93, "band_gap_with_spin_orbit_eV": 3.92, "magnetic_order": "none"}, "notes_on_the_results": {"notes": ["With 2% less and more volume (steps of 0.02 in ln V), and the shape and atoms relaxed, the pressure changes by +3.47 and −3.12 GPa, which is a bulk modulus of 165 GPa. Each 1% of volume changes a by 0.26%, b by 0.19% and c by 0.54%, and the angles too.", "The r²SCAN gap changes by 0 meV when squeezed and by +3 meV when stretched, so dE/d ln V is 0.06 eV and dE/dP is −0.3 meV per GPa. The two sides differ, so that slope is rough.", "The gap stays direct, so the least direct gap has nearly the same slope.", "A slope of under 1 eV in the volume is within the method's error, so even its sign is unsure."]}, "run_times": {"this_property": ["r²SCAN relaxation in a fixed cell, 7 runs (36 atoms, 100 k-points): from 35 s (4 steps) to 2.4 min (6 steps) on 16 vCPUs, summing to 7.4 min.", "r²SCAN single point with band energies, 3 runs (36 atoms, 24 k-points, bands at 42 k-points): 9 to 18 s each on 16 vCPUs, summing to 41 s.", "Together these used 2.2 vCPU-hours."]}}